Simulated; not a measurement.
{"formula": "Pt3Si", "space_group": "C2/m", "property": "shifts of the vibrations at Γ with pressure", "method": {"name": "harmonic modes at Γ, from force constants by perturbation theory in r²SCAN, in cells with 2% less and more volume, with the shape and atoms relaxed", "program": "The DFT code, with our own scripts for the modes and their slopes", "known_error": "In our only test on a metal, Sb, the slope was nearly twice the measured one, while in 14 insulators without moments, half of 62 measured slopes, all under 10 cm⁻¹ per GPa, were met within 0.4."}, "notes": ["A Grüneisen parameter is −d ln ν/d ln V, and a slope is that times the frequency over the bulk modulus, both at zero pressure and 0 K.", "In our tests, two codes' Grüneisen parameters differed by up to 0.15 for lines above 170 cm⁻¹, and mostly by up to 0.4 for those from 90 to 150, and none under 90 was compared. For a line near 90 cm⁻¹ that pressure softens fast, they were −5.9 and −4.4.", "In our tests on 20 non-magnetic metals in r²SCAN, 1.5 times the k-points along each axis changed the highest line's Grüneisen parameter by 3% or less in 18, and by 10 and 14% in the other two.", "The cell's angles change too, so the axes' changes needn't add up to the volume's.", "The k-points can move a metal's low modes far: in our tests a denser mesh raised one by half in one metal, and made a large imaginary one real in another.", "The values leave out spin–orbit coupling."], "caution": "Some of these results are doubtful; see the notes after them.", "structure": {"cell": {"a": 7.685, "b": 7.859, "c": 5.39, "beta": 132.98}, "sites": [["Pt", "4g", 0, 0.1827, 0], ["Pt", "4h", 0, 0.2741, 0.5], ["Pt", "4i", 0.2848, 0, 0.6418], ["Si", "4i", 0.2879, 0, 0.0794]], "relaxed_in": "r²SCAN", "starting_structure": "a calculated one from the Materials Project"}, "values": {"highest_mode_slope_cm-1_per_GPa": 2.2, "highest_mode_gruneisen_parameter": 1.23, "least_gruneisen_parameter_of_modes_from_50_cm-1": 0.2, "modes": [{"frequency_cm-1": 68, "symmetry": "Bg", "allowed_in": "Raman", "gruneisen_parameter": 4.9, "slope_cm-1_per_GPa": 1.5, "kinetic_energy_and_motion": "Pt 100%"}, {"frequency_cm-1": 71, "symmetry": "Bg", "allowed_in": "Raman", "gruneisen_parameter": 0.2, "slope_cm-1_per_GPa": 0.1, "kinetic_energy_and_motion": "Pt 100%"}, {"frequency_cm-1": 77, "symmetry": "Ag", "allowed_in": "Raman", "gruneisen_parameter": 0.2, "slope_cm-1_per_GPa": 0.1, "kinetic_energy_and_motion": "Pt 100%"}, {"frequency_cm-1": 89, "symmetry": "Bu", "allowed_in": "infrared", "gruneisen_parameter": 3.9, "slope_cm-1_per_GPa": 1.6, "kinetic_energy_and_motion": "Pt 99%"}, {"frequency_cm-1": 93, "symmetry": "Au", "allowed_in": "infrared", "gruneisen_parameter": 3.3, "slope_cm-1_per_GPa": 1.4, "kinetic_energy_and_motion": "Pt 100%"}, {"frequency_cm-1": 97, "symmetry": "Bg", "allowed_in": "Raman", "gruneisen_parameter": 2.8, "slope_cm-1_per_GPa": 1.2, "kinetic_energy_and_motion": "Pt 100%"}, {"frequency_cm-1": 102, "symmetry": "Ag", "allowed_in": "Raman", "gruneisen_parameter": 1.6, "slope_cm-1_per_GPa": 0.8, "kinetic_energy_and_motion": "Pt 94%"}, {"frequency_cm-1": 121, "symmetry": "Bu", "allowed_in": "infrared", "gruneisen_parameter": 2.4, "slope_cm-1_per_GPa": 1.4, "kinetic_energy_and_motion": "Pt 98%"}, {"frequency_cm-1": 124, "symmetry": "Bg", "allowed_in": "Raman", "gruneisen_parameter": 2.2, "slope_cm-1_per_GPa": 1.3, "kinetic_energy_and_motion": "Pt 86%"}, {"frequency_cm-1": 130, "symmetry": "Ag", "allowed_in": "Raman", "gruneisen_parameter": 1.9, "slope_cm-1_per_GPa": 1.2, "kinetic_energy_and_motion": "Pt 93%"}, {"frequency_cm-1": 138, "symmetry": "Ag", "allowed_in": "Raman", "gruneisen_parameter": 2.3, "slope_cm-1_per_GPa": 1.5, "kinetic_energy_and_motion": "Pt 93%"}, {"frequency_cm-1": 140, "symmetry": "Au", "allowed_in": "infrared", "gruneisen_parameter": 3.0, "slope_cm-1_per_GPa": 2.0, "kinetic_energy_and_motion": "Pt 95%"}, {"frequency_cm-1": 152, "symmetry": "Bu", "allowed_in": "infrared", "gruneisen_parameter": 2.1, "slope_cm-1_per_GPa": 1.5, "kinetic_energy_and_motion": "Pt 98%"}, {"frequency_cm-1": 153, "symmetry": "Bu", "allowed_in": "infrared", "gruneisen_parameter": 2.8, "slope_cm-1_per_GPa": 2.0, "kinetic_energy_and_motion": "Pt 96%"}, {"frequency_cm-1": 173, "symmetry": "Bg", "allowed_in": "Raman", "gruneisen_parameter": 3.19, "slope_cm-1_per_GPa": 2.6, "kinetic_energy_and_motion": "Pt 100%"}, {"frequency_cm-1": 277, "symmetry": "Bu", "allowed_in": "infrared", "gruneisen_parameter": 0.94, "slope_cm-1_per_GPa": 1.2, "kinetic_energy_and_motion": "Si 91%; stretches Pt–Si"}, {"frequency_cm-1": 287, "symmetry": "Bg", "allowed_in": "Raman", "gruneisen_parameter": 1.09, "slope_cm-1_per_GPa": 1.4, "kinetic_energy_and_motion": "Si 85%; stretches Pt–Si"}, {"frequency_cm-1": 296, "symmetry": "Au", "allowed_in": "infrared", "gruneisen_parameter": 0.56, "slope_cm-1_per_GPa": 0.8, "kinetic_energy_and_motion": "Si 90%; stretches Pt–Si"}, {"frequency_cm-1": 304, "symmetry": "Ag", "allowed_in": "Raman", "gruneisen_parameter": 0.86, "slope_cm-1_per_GPa": 1.2, "kinetic_energy_and_motion": "Si 88%; stretches Pt–Si"}, {"frequency_cm-1": 350, "symmetry": "Bu", "allowed_in": "infrared", "gruneisen_parameter": 1.37, "slope_cm-1_per_GPa": 2.2, "kinetic_energy_and_motion": "Si 90%; stretches Pt–Si"}, {"frequency_cm-1": 379, "symmetry": "Ag", "allowed_in": "Raman", "gruneisen_parameter": 1.23, "slope_cm-1_per_GPa": 2.2, "kinetic_energy_and_motion": "Si 92%; stretches Pt–Si"}], "bulk_modulus_GPa": 216, "percent_change_of_axes_for_1_percent_of_volume": {"a": 0.17, "b": 0.4, "c": 0.28}}, "ground_state": {"method": "r²SCAN", "program": "dft", "energy_above_hull_meV_per_atom": 72, "magnetic_order": "none"}, "notes_on_the_results": {"notes": ["If it's really a metal, free electrons largely hide the infrared lines.", "A separate calculation of its harmonic spectrum, by frozen waves, found no imaginary mode at its own wavevectors."]}, "run_times": {"this_property": ["r²SCAN relaxation in a fixed cell, 9 runs (8 atoms, 9×9×9 k-mesh): from 14 s (2 steps) to 24 s (4 steps) on 16 vCPUs (AMD EPYC), summing to 2.6 min.", "r²SCAN DFPT Γ-point phonons with their ground state, 3 runs (8 atoms, 9×9×9 k-mesh): 17 to 23 min each on 16 vCPUs (AMD EPYC), summing to 59 min.", "Together these used 16 vCPU-hours."]}}